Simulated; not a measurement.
{"formula": "Zr6Mn2Au", "space_group": "Immm", "property": "plasma frequency and Fermi velocity", "method": {"name": "r²SCAN", "program": "The DFT code and BoltzTraP2 26.3.1", "known_error": "In our tests on 28 metals, its plasma frequencies missed the measured ones by 13% in the median and were mostly too high, most of all in the magnets Fe and FeSn, at 1.7 and 2.6 times the measured."}, "notes": ["BoltzTraP2 interpolated the bands from 1728 irreducible k-points. The sums over the Fermi surface are at 300 K, without spin–orbit coupling. The plasma frequency is Drude's, unscreened. All electrons are taken to have one mean free path λ, which isn't calculated. Correlations that make electrons heavier are left out.", "These are the figures of the magnetic order that is given, and can change much with that order.", "The remaining notes are on the crystal's structure and ground state.", "r²SCAN can give a metal moments that are too large, or that the real one lacks, and can choose the wrong order."], "values": {"plasma_frequency_eV": 1.86, "rms_fermi_velocity_1e5_m_per_s": 1.79, "resistivity_times_mean_free_path_1e-16_ohm_m2": 27.5, "lowest_plasma_frequency_eV": 1.63, "highest_plasma_frequency_eV": 2.11, "resistivity_times_mean_free_path_along_best_axis_1e-16_ohm_m2": 22.0, "resistivity_times_mean_free_path_along_worst_axis_1e-16_ohm_m2": 34.1, "spin_polarisation_of_current_percent": 27}, "structure": {"cell": {"a": 8.712, "b": 8.679, "c": 9.789}, "sites": [["Zr", "8l", 0, 0.3014, 0.2387], ["Zr", "8m", 0.2056, 0, 0.1724], ["Zr", "8n", 0.295, 0.3115, 0], ["Mn", "4g", 0, 0.1508, 0], ["Mn", "4i", 0, 0, 0.3696], ["Au", "2b", 0, 0.5, 0.5], ["Au", "2d", 0.5, 0, 0.5]], "relaxed_in": "r²SCAN", "starting_structure": "a calculated one from the Alexandria database"}, "ground_state": {"method": "r²SCAN", "program": "dft", "energy_above_hull_meV_per_atom": 118, "magnetic_order": "ferromagnetic"}, "notes_on_the_results": {"notes": ["The plasma frequency is 2.11 eV along a, 1.81 along c and 1.63 along b, with a root mean square of 1.86.", "The resistivity times λ is 22.0 × 10⁻¹⁶ Ω m² along a, 29.1 along c and 34.1 along b, with a harmonic mean of 27.5.", "The mean plasma frequency is 1.48 eV for the majority spin and 1.13 eV for the minority spin, which add in squares. In these sums the two spins have 0.49 and 0.36 states per eV and atom, with root-mean-square velocities of 1.87 and 1.67 × 10⁵ m/s. With one relaxation time, the current's spin polarisation is 27%, in favour of the majority spin."]}, "run_times": {"this_property": ["r²SCAN single point with band energies, 14 runs (18 atoms, 256 k-points, spin-polarised): from 61 s (bands at 102 k-points) to 4.7 min (bands at 320 k-points) on 16 vCPUs (Intel Xeon), summing to 34 min.", "BoltzTraP2, band interpolation and Boltzmann transport, 5 runs (18 atoms, 26 bands): from 8 s (38 irreducible k-points) to 36 s (1,728 irreducible k-points) on 4 vCPUs (AMD EPYC), summing to 78 s.", "Together these used 9.2 vCPU-hours."]}}